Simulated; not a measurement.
{"series": "CH3C(CH2)O* → CH3CO* + CH2*, on the clean faces of conductors", "what_changes": "the face", "about": "These values are gathered from the members' own records, and the series may have further members that aren't given here. A pair of members is compared in the methods that have both. The methods disagree on it if two put it in opposite orders, each by more than any stated margin, and it's otherwise too close to tell if one is within that margin. Signs are counted likewise. A percentage is null where the mean size is within the margin. Agreement between methods doesn't show that they're right.", "quantities": [{"quantity": "the reaction's energy, in eV", "methods_and_checks": ["Plane-wave PAW DFT. rev-vdW-DF2 made the structures and vibrations, from starts that learned potentials proposed, and r²SCAN+rVV10, optB88-vdW and RPBE are single points on those structures. optB88-vdW is close kin to rev-vdW-DF2, so their agreement shows little, and RPBE has no dispersion, so it binds large fragments too weakly. A star marks what is adsorbed. Each fragment is alone in its cell on a clean face, where a film that grows is crowded and rough. Energies are electronic, with no zero-point energy unless they say so. Against 9 binding energies of H, O and small molecules on Ru, Rh and Ir, derived from measurements, the mean absolute error was 0.33 eV (29% of the mean size) in rev-vdW-DF2, 0.49 (43%) in r²SCAN+rVV10, 0.33 (29%) in optB88-vdW and 0.29 (25%) in RPBE. In rev-vdW-DF2, all of them were too strong. RPBE's error is mostly that of NH₃ and two alkanes, which it binds too weakly or not at all. In rev-vdW-DF2, 7 differences between them of over 0.2 eV (0.61 on average) were 25% off, and 100% had the right sign. So rev-vdW-DF2 missed our pass mark (0.2 eV and 25%, with differences under 50% off and 85% right in sign). Trends between faces are barely tested. No measured case had a halogen, a precursor or a large ligand, or was on Mo or a compound."], "members": [{"member": "Cu(111)", "rev-vdW-DF2": 1.52, "r²SCAN+rVV10": 1.53, "optB88-vdW": 1.56, "RPBE": 1.4}, {"member": "Mo(110)", "rev-vdW-DF2": -0.19, "r²SCAN+rVV10": -0.3, "optB88-vdW": -0.15, "RPBE": -0.16}], "agreement": {"margin": 0.05, "all methods but RPBE": {"on_each_member's_sign": {"agree": 2, "disagree": 0}, "on_each_pair's_order": {"agree": 1, "disagree": 0}}, "all methods": {"on_each_member's_sign": {"agree": 2, "disagree": 0}, "on_each_pair's_order": {"agree": 1, "disagree": 0}}, "r²SCAN+rVV10 against rev-vdW-DF2": {"on_each_member's_sign": {"agree": 2, "disagree": 0}, "on_each_pair's_order": {"agree": 1, "disagree": 0}, "mean_difference": -0.05, "mean_absolute_difference_as_percent_of_the_mean_size": 7.0, "mean_absolute_difference_in_changes_between_members_as_percent_of_their_mean_size": 7.0}, "optB88-vdW against rev-vdW-DF2": {"on_each_member's_sign": {"agree": 2, "disagree": 0}, "on_each_pair's_order": {"agree": 1, "disagree": 0}, "mean_difference": 0.04, "mean_absolute_difference_as_percent_of_the_mean_size": 4.7, "mean_absolute_difference_in_changes_between_members_as_percent_of_their_mean_size": 0.0}, "RPBE against rev-vdW-DF2": {"on_each_member's_sign": {"agree": 2, "disagree": 0}, "on_each_pair's_order": {"agree": 1, "disagree": 0}, "mean_difference": -0.045, "mean_absolute_difference_as_percent_of_the_mean_size": 8.8, "mean_absolute_difference_in_changes_between_members_as_percent_of_their_mean_size": 8.8}}}, {"quantity": "the barrier, as the rise from the reactants to the highest of them, the top and the products, in eV", "methods_and_checks": ["Plane-wave PAW DFT. rev-vdW-DF2 made the structures and vibrations, from starts that learned potentials proposed, and r²SCAN+rVV10, optB88-vdW and RPBE are single points on those structures. optB88-vdW is close kin to rev-vdW-DF2, so their agreement shows little, and RPBE has no dispersion, so it binds large fragments too weakly. A star marks what is adsorbed. Each fragment is alone in its cell on a clean face, where a film that grows is crowded and rough. Energies are electronic, with no zero-point energy unless they say so. Against 15 barriers of small molecules on Ru, Rh, Ir and NiAl, derived from measurements (three are those of functionals that match molecular beams, one of them RPBE), the mean absolute error was 0.41 eV (46% of the mean size) in rev-vdW-DF2, 0.50 (55%) in r²SCAN+rVV10, 0.35 (39%) in optB88-vdW and 0.16 (18%) in RPBE. On average rev-vdW-DF2 put the 7 from the gas 0.56 eV (77%) too low, the 5 splittings on the surface 0.29 eV (31%) too low and the 3 recombinations 0.28 eV (22%) too high. In rev-vdW-DF2, 29 differences between them of over 0.2 eV (0.87 on average) were 58% off, and 86% had the right sign. So rev-vdW-DF2 missed our pass mark (0.2 eV and 25%, with differences under 50% off and 85% right in sign). RPBE met it. Trends between faces are barely tested. No measured case had a halogen, a precursor or a large ligand, or was on Mo or a silicide."], "members": [{"member": "Cu(111)", "rev-vdW-DF2": 1.59, "r²SCAN+rVV10": 1.61, "optB88-vdW": 1.65, "RPBE": 1.61}, {"member": "Mo(110)", "rev-vdW-DF2": 0.69, "r²SCAN+rVV10": 0.72, "optB88-vdW": 0.69, "RPBE": 0.62}], "agreement": {"margin": 0.05, "all methods but RPBE": {"on_each_member's_sign": {"agree": 2, "disagree": 0}, "on_each_pair's_order": {"agree": 1, "disagree": 0}}, "all methods": {"on_each_member's_sign": {"agree": 2, "disagree": 0}, "on_each_pair's_order": {"agree": 1, "disagree": 0}}, "r²SCAN+rVV10 against rev-vdW-DF2": {"on_each_member's_sign": {"agree": 2, "disagree": 0}, "on_each_pair's_order": {"agree": 1, "disagree": 0}, "mean_difference": 0.025, "mean_absolute_difference_as_percent_of_the_mean_size": 2.2, "mean_absolute_difference_in_changes_between_members_as_percent_of_their_mean_size": 1.1}, "optB88-vdW against rev-vdW-DF2": {"on_each_member's_sign": {"agree": 2, "disagree": 0}, "on_each_pair's_order": {"agree": 1, "disagree": 0}, "mean_difference": 0.03, "mean_absolute_difference_as_percent_of_the_mean_size": 2.6, "mean_absolute_difference_in_changes_between_members_as_percent_of_their_mean_size": 6.7}, "RPBE against rev-vdW-DF2": {"on_each_member's_sign": {"agree": 2, "disagree": 0}, "on_each_pair's_order": {"agree": 1, "disagree": 0}, "mean_difference": -0.025, "mean_absolute_difference_as_percent_of_the_mean_size": 3.9, "mean_absolute_difference_in_changes_between_members_as_percent_of_their_mean_size": 10.0}}}]}